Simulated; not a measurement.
{"fragment": "RuO4", "formula": "RuO4", "covered_by": "NH*, 6 in the cell, or 5.9 a nm²", "face": "Ru(0001)", "about": "Part of a network of reactions for the thermal atomic layer deposition of Ru on itself. The slab was cut from the crystal at rev-vdW-DF2's lattice (a = 2.711, c = 4.276 Å), and is 6.4 Å thick, with its lowest 50% of atoms held. In rev-vdW-DF2's tests of this slab with Cl, CO and an adatom, a finer k-mesh than the energies' moved an energy of adsorption by up to 0.01 eV (0.5%), a wider cell (where the site was the same) by 0.01 eV (0.6%), and more held layers by 0.07 eV (3.3%), where the percentages are of those energies' mean size.", "method": "Plane-wave PAW DFT in our DFT code. rev-vdW-DF2 made the structures and vibrations, from starts that learned potentials proposed, and r²SCAN+rVV10, optB88-vdW and RPBE are single points on those structures. optB88-vdW is close kin to rev-vdW-DF2, so their agreement shows little. RPBE has no dispersion, so it binds large fragments too weakly, to the slab and to each other. A star marks what is adsorbed. Energies are electronic, with no zero-point energy unless they say so. PET-MAD ran with D3 dispersion. The slab is Ru64, with its lowest 32 atoms held, in a cell of 1.02 nm² by 22.5 Å, with a dipole correction. Its k-mesh is 2×2 shifted for structures and 3×3 shifted for energies, which are extrapolated from a Gaussian smearing of 0.2 eV. Each energy had a search for lower electronic states. rev-vdW-DF2's also tested for a magnet, and the other methods have spin only where it found one. In a bond or a structure the slab's atoms are marked (s) and the layer's (l), and z is from the slab's highest atom under the layer alone. Atoms count as bonded within 1.22 times the sum of their covalent radii plus 0.1 Å, and hollows of different stacking aren't told apart. Wavenumbers are with the slab held still, so by the reduced mass the stretch of a bond to one of its atoms is too low, by up to about half where that atom is much the lighter. The layer is held still too, so the stretch of a heavy atom's bond to one of its light atoms can be several times too low. The layer's copies are spectators, and whatever the equation names is added to them. Every structure has that same count, which stay whole on the slab but are arranged anew, and its energy is taken against the layer alone, as its own search arranged it, which needn't be the lowest way. What is added can squeeze the spectators into the rest of a small cell, which can cost more than on a wide face at this coverage. Only a metal atom that is added, bare or in a complex, may bond to spectators, and not if one of its ligands is their like. Any other bond to one counts as another species, and so as another step. Whether such a layer would form, or last at a process's temperature, isn't tested here.", "the_layer_alone_in_rev-vdW-DF2": {"copies_by_their_bonds": {"N to 3 Ru": 6}}, "known_errors": ["Against 9 binding energies of H, O and small molecules on Ru, Rh and Ir, derived from measurements, the mean absolute error was 0.33 eV (29% of the mean size) in rev-vdW-DF2, 0.49 (43%) in r²SCAN+rVV10, 0.33 (29%) in optB88-vdW and 0.29 (25%) in RPBE. In rev-vdW-DF2, all of them were too strong. RPBE's error is mostly that of NH₃ and two alkanes, which it binds too weakly or not at all. In rev-vdW-DF2, 7 differences between them of over 0.2 eV (0.61 on average) were 25% off, and 100% had the right sign. So rev-vdW-DF2 missed our pass mark (0.2 eV and 25%, with differences under 50% off and 85% right in sign). Trends between faces are barely tested. No measured case had a halogen, a precursor or a large ligand, or was on Mo or a compound.", "In all 26 whole reactions that were checked against tabulated enthalpies (of metal halides, carbonyls and RuO₄), all four methods put the way from the gaseous precursor to the film too far uphill, by a mean 1.6 to 1.9 eV a molecule (47% to 57% of the mean size). Their spread doesn't show this error, and how it's shared among the steps is unknown.", "That check is of clean faces. Among spectators only two values were checked, water's binding among O on Ru and CO's barrier to burning among O on Rh (with 0.44 of a layer, against the measured 0.5), and the mean absolute error was 0.18 eV (20% of the mean size) in rev-vdW-DF2, 0.33 (37%) in r²SCAN+rVV10, 0.18 (21%) in optB88-vdW and 0.27 (30%) in RPBE. These are too few for a pass.", "A lower arrangement may exist. A fragment that is no step's reactant has seldom had such a start.", "Of 161 random states and tops on covered faces, a search twice as long from another seed found one lower by over 0.1 eV for 29 (18%), by 1.12 eV at most, and only a higher one for 25. It found one for 1 of the 2 that had none.", "In 14 random cases with no spin in the narrower cells, VASP's r²SCAN+rVV10 gave the saddles' heights over their two ends within 0.008 eV of this program's on average (1.0% of their mean size), and 0.04 eV at worst."], "search": "The learned potential PET-MAD relaxed 56 starts, and then 32 changes to the lowest. The starts brought the free molecule down onto the layer or into a hole in it, or took its poses from the clean face, so a lower form may lie behind a barrier. Some were set aside, as it broke up (3 starts). Another learned potential relaxed the lowest again. DFT relaxed 6 of the proposed structures.", "reaction": "RuO4(g) → RuO4*", "its_energy_eV": {"covered": {"rev-vdW-DF2": -4.07, "r²SCAN+rVV10": -4.76, "optB88-vdW": -4.03, "RPBE": -1.92, "range": "2.84 eV, 77% of their mean size (0.73 eV without RPBE)", "signs": "agree"}, "clean": {"rev-vdW-DF2": -4.7, "r²SCAN+rVV10": -5.44, "optB88-vdW": -4.7, "RPBE": -2.85}}, "rise_from_the_clean_face_eV": {"rev-vdW-DF2": 0.63, "r²SCAN+rVV10": 0.68, "optB88-vdW": 0.67, "RPBE": 0.93, "range": "0.30 eV, 41% of their mean size (0.05 eV without RPBE)", "signs": "agree"}, "entrance": "PET-MAD pressed the molecule through the layer onto the slab and lifted it off in several ways, and DFT relaxed only the highest point of the lowest one or two, with the height of its centre held and springs that keep its bonds from stretching far, which can raise it. A point whose layer then moved by over 0.8 Å is passed over, so the easiest way in may be lower. It lay 4.0 Å from the slab, and at -0.99 eV against the free molecule in rev-vdW-DF2. So no clear barrier over the gas was seen, but the potential may hide one further in.", "in_rev-vdW-DF2": {"bonded": "Ru to 3 Ru; O to 2 Ru (×2); O to 1 Ru (×2)", "bonded_on_the_clean_face": "Ru to 3 Ru; O to 3 Ru (×2); O to 1 Ru (×2)", "bonds_to_the_slab_Å": {"Ru1–Ru(s)": [2.46, 2.58, 2.59], "O2–Ru(s)": [2.04, 2.07], "O3–Ru(s)": [2.04, 2.04], "O4–Ru(s)": [1.98], "O5–Ru(s)": [1.98]}, "own_bonds_Å": {"Ru1–O2": 2.08, "Ru1–O3": 2.14, "Ru1–O4": 1.85, "Ru1–O5": 1.85}, "bader_charge_e": -2.18, "bader_charges_e": {"Ru1": 1.2, "O2": -0.89, "O3": -0.89, "O4": -0.8, "O5": -0.8}, "work_function_eV": {"the_layer_alone": 3.56, "with_it": 4.06}, "wavenumbers_cm-1": "122 128 149 174 224 255 300 356 401 412 430 460 487 639 657", "to_the_nearest_spectators_Å": ["O3–N(l) 2.77", "O2–N(l) 2.80", "O5–N(l) 2.94"], "structure_Å": "Ru1 0.00 0.00 1.85; O2 -2.02 0.38 1.53; O3 -0.79 -1.96 1.49; O4 1.71 -0.71 1.93; O5 0.34 1.82 1.92; Ru(s) 1.61 -0.72 -0.05; Ru(s) 0.17 1.73 -0.05; Ru(s) -1.35 -0.76 -0.06; Ru(s) -2.46 1.65 -0.01; Ru(s) 0.14 -2.95 -0.03; N(l) 0.12 -4.55 1.14; N(l) -3.85 2.46 1.14; N(l) 2.86 3.18 1.28"}, "doubts": ["Some of these results are doubtful; see the notes after them."], "notes_on_the_results": {"doubts": ["In rev-vdW-DF2 4 of 6 starts of RuO4* didn't stay as they were. The lowest of those became RuO3* + O*, 0.19 eV below the given state, which may be short-lived.", "In rev-vdW-DF2 3 of 5 starts of RuO4* on the clean face didn't stay as they were. The lowest of those became RuO2* + 2 O*, 0.89 eV below the given state, which may be short-lived.", "On PET-MAD 25 of 64 starts of RuO4* on the clean face broke up, so it may split as it lands. Its state is only the lowest that stayed whole.", "In RuO4* on the clean face one Ru–O bond is 2.38 Å, against another's 1.83, so that ligand has nearly left.", "In RuO4* on the clean face one Ru–O bond is 2.37 Å, against another's 1.83, so that ligand has nearly left."]}, "run_times": ["a search for a fragment's layers with the learned potential PET-MAD (104 atoms): 1,012 s on 16 vCPUs (AMD EPYC).", "anneals by molecular dynamics, and relaxations with a learned potential, and not DFT (76 atoms): 72 s on one shared H100.", "relaxations with a learned potential, and not DFT, 2 runs (76 to 81 atoms): 1 to 2 s each on one shared H100.", "rev-vdW-DF2 relaxation of a slab in our DFT code, 11 runs (76 to 81 atoms): 35 to 230 s each on 16 vCPUs (AMD EPYC).", "rev-vdW-DF2 single point on a slab in our DFT code, with a search for lower electronic states, 7 runs (76 to 81 atoms): 16 to 372 s each on 16 vCPUs (AMD EPYC).", "a search for a fragment's poses with the learned potential PET-MAD (69 atoms): 310 s on 16 vCPUs (AMD EPYC).", "a search for a fragment's poses among spectators with the learned potential PET-MAD, 2 runs (81 atoms): 391 to 549 s each on 16 vCPUs (AMD EPYC, Intel Xeon).", "r²SCAN+rVV10 single point on a slab in our DFT code, with a search for lower electronic states, 4 runs (76 to 81 atoms): 106 to 985 s each on 16 vCPUs (AMD EPYC).", "optB88-vdW single point on a slab in our DFT code, with a search for lower electronic states, 4 runs (76 to 81 atoms): 42 to 257 s each on 16 vCPUs (AMD EPYC).", "RPBE single point on a slab in our DFT code, with a search for lower electronic states, 4 runs (76 to 81 atoms): 30 to 189 s each on 16 vCPUs (AMD EPYC).", "rev-vdW-DF2 force constants of an adsorbate by finite differences in our DFT code (81 atoms): 319 s on 16 vCPUs (AMD EPYC).", "rev-vdW-DF2 relaxation with a molecule's height held in our DFT code, with the learned potential PET-MAD choosing the steps (81 atoms): 339 s on 16 vCPUs (AMD EPYC)."]}